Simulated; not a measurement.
{"formula": "LaSn3S6", "space_group": "P2_1/m", "property": "Bader charges", "method": {"name": "r²SCAN+rVV10, with Bader's analysis of the density", "program": "our DFT code", "known_error": "In our tests on over 100 crystals, our DFT code's and VASP's mean charges of an element differed by 0.01 e in the median, and by about 0.3 e at most, in perchlorates, where our DFT code's match a calculation with all the electrons."}, "notes": ["Sites are numbered by element in the order of the structure's list, and are given only where an element's atoms differ by 0.05 e or more.", "A Bader charge is not an oxidation state: in a salt it's usually smaller, and in an alloy it also counts how the atoms share the space.", "Our own script averages the atoms' charges, and gives any maximum of the density on a bond between two like atoms of a non-metal or metalloid to those atoms.", "Electrons between the atoms, as in an electride, count as an atom's unless the density has a maximum there.", "The values leave out spin–orbit coupling."], "structure": {"cell": {"a": 11.379, "b": 3.951, "c": 11.725, "beta": 114.98}, "sites": [["La", "2e", 0.1522, 0.25, 0.4169], ["Sn", "2e", 0.216, 0.25, 0.7701], ["Sn", "2e", 0.4737, 0.25, 0.3412], ["Sn", "2e", 0.8711, 0.25, 0.9883], ["S", "2e", 0.2397, 0.25, 0.1673], ["S", "2e", 0.4075, 0.25, 0.7073], ["S", "2e", 0.6491, 0.25, 0.5713], ["S", "2e", 0.6905, 0.25, 0.0732], ["S", "2e", 0.8801, 0.25, 0.4068], ["S", "2e", 0.9982, 0.25, 0.7707]], "relaxed_in": "r²SCAN+rVV10", "starting_structure": "a calculated one from the Alexandria database"}, "values": {"mean_charges_e": {"La": 1.9, "Sn": 1.36, "S": -1.0}, "charges_of_unlike_sites_e": {"Sn1": 1.59, "Sn2": 1.44, "Sn3": 1.05, "S1": -0.94, "S2": -0.94, "S3": -1.08, "S4": -0.85, "S5": -1.11, "S6": -1.07}, "mean_basin_volumes_Å3": {"La": 20.2, "Sn": 18.3, "S": 27.2}}, "ground_state": {"method": "r²SCAN+rVV10", "program": "our DFT code", "energy_above_hull_meV_per_atom": 89, "magnetic_order": "none"}, "run_times": {"this_property": ["Our DFT code, r²SCAN+rVV10 single point with Bader charges (20 atoms, 192 k-points): 30 s on 16 vCPUs (AMD EPYC)."]}}